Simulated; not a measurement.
{"formula": "C10H10N2S6Zn", "space_group": "C2/c", "property": "point defect", "of": {"defect": "S vacancy", "site": ["S", "8f", 0.1632, 0.1862, 0.784]}, "method": {"name": "r²SCAN+rVV10 supercell at one k-point, searched from several starting structures in PBEsol, corrected for its size, and set against HSE06's band edges", "program": "VASP 6.6.1, with our DFT code for the band edges and the permittivity, and pydefect 0.10.1 for the correction", "known_error": "Seven anion vacancies' levels were 0.6 eV from measured ones on average; formation energies were 0.5 eV off for Schottky and Frenkel pairs, nearly all in halides, and a like calculation of neutral oxygen vacancies was 0.8 eV off."}, "notes": ["Charges from +2 to −2 were calculated, in a supercell of 116 atoms whose images lie 8.9 Å apart. There, at one mean-value k-point, away from Γ, VASP relaxed 16 defect structures with PBEsol, and then, with r²SCAN+rVV10, the best at each charge that the defect held. A relaxation stops, often at its first step in the second functional, once it is predicted to gain under 4 meV more in the first or 8 meV in the second, and that gain is counted. One that runs out of steps may have up to 50 meV left. The size correction (after Kumagai and Oba) uses a static permittivity of 3.4 to 4.1 by axis. Of three sites it is on the one that is lowest at a charge of 0, by 0.01 and 0.10 eV in PBEsol. Its other charges were started only there, and on another site its levels may differ.", "Only the nearest neighbours are listed, so longer bonds may be left out.", "The remaining notes are on the crystal's structure and ground state.", "In a crystal of molecules, the gap in r²SCAN+rVV10 was typically 35 to 45% narrower than by G₀W₀ in our tests."], "caution": "Some of these results are doubtful; see the notes after them.", "values": {"stable_charges": null, "transition_levels": null, "formation_energy_with_fermi_level_at_valence_band_top_eV": null, "formation_energy_with_fermi_level_in_mid_gap_eV": null}, "structure": {"cell": {"a": 13.258, "b": 8.854, "c": 14.413, "beta": 112.42}, "sites": [["N", "8f", 0.0204, 0.0766, 0.3672], ["H", "8f", 0.0563, 0.3547, 0.5836], ["H", "8f", 0.1248, 0.3258, 0.0598], ["H", "8f", 0.1416, 0.1428, 0.1941], ["H", "8f", 0.1827, 0.0216, 0.4393], ["H", "8f", 0.2128, 0.1973, 0.5829], ["Zn", "4e", 0, 0.9321, 0.25], ["C", "8f", 0.0464, 0.2776, 0.5223], ["C", "8f", 0.0541, 0.2614, 0.0563], ["C", "8f", 0.064, 0.1592, 0.132], ["C", "8f", 0.1175, 0.0922, 0.4432], ["C", "8f", 0.1335, 0.1907, 0.5221], ["S", "8f", 0.0841, 0.4581, 0.2666], ["S", "8f", 0.1554, 0.3719, 0.8667], ["S", "8f", 0.1632, 0.1862, 0.784]], "relaxed_in": "r²SCAN+rVV10", "starting_structure": "a measured one from the Crystallography Open Database"}, "ground_state": {"method": "r²SCAN+rVV10", "program": "our DFT code", "energy_above_hull_meV_per_atom": 187, "magnetic_order": "none"}, "notes_on_the_results": {"notes": ["The band edges are HSE06's, by our DFT code, 3.3 eV apart. Aligned by the mean electrostatic potential, HSE06's valence-band top lies 0.44 eV below r²SCAN+rVV10's, and its conduction-band bottom 0.39 eV above r²SCAN+rVV10's, whose gap is 2.47 eV with the supercell's settings. Unless it is said below, a deep level stays put while those edges move, so its depth changes by that edge's shift.", "The defect's levels aren't settled, since at a charge of −1 the whole cell rearranged. Started from the same rearrangement, the perfect supercell gains nothing that matters in PBEsol, so the rearrangement is the defect's own, and reaches too far for this cell.", "The study goes on without counting those runs of the defect, so none of the numbers below is settled. That leaves no calculated state at a charge of −1, though one there may be stable. It may lie far lower, so any formation energy below may be far too high, and any charge beyond those that were calculated is a guess. As the Fermi level rises through the gap, the defect's charge goes from 0 to −2. (0/−2) isn't settled: at a charge of −1, a state that holds its hole may be missing. Whatever that state's energy, the charges 0 and −2 cross 3.22 eV above the valence-band top and 0.08 eV below the conduction-band bottom. The charge of 0 may not be stable at all, since the state at a charge of −1 may lie lower.", "At a charge of 0, one S atom nearby moves 1.2 Å, to lie between two empty sites, and then has 1 S at 2.07 Å and 1 Zn at 2.29 Å, while one other S atom moves 0.8 Å towards the site. At a charge of −2, one S atom nearby moves 1.2 Å towards the site, and then has 1 S at 2.03 Å, while 3 other S atoms move 0.8 to 1.0 Å towards the site.", "Formation energy, not settled: 0.42 eV with the Fermi level in mid-gap (0.42 eV at the valence-band top and 0.26 eV at the conduction-band bottom), with a chemical potential, counted from the element at 0 K, of 0.00 eV for S, in equilibrium with elemental C, elemental S, solid CH₄ from the Materials Project and solid (NH₄)₂S₅ from the Materials Project. By these energies the crystal can't form from H₂ and N₂ at 1000 K and 1 bar (−0.71 eV for H and −1.03 eV for N), so, of the growths that its competing phases allow, the one that needs the least of those gases is taken, whether or not it is the best. These energies put the crystal 187 meV per atom above its competing phases of other formulas, so it is taken as level with them, which narrows the chemical potentials' range or fixes them.", "At a charge of −1 at least one starting structure didn't settle, or rearranged the whole cell, and is left out.", "These further numbers aren't settled. A state at a charge of −1 isn't counted, since the whole cell rearranged. If it is counted, then by r²SCAN+rVV10's own states, at 0, −1 and −2, (0/−1) lies 0.11 eV below the conduction-band bottom, and (−1/−2) lies 0.05 eV below the conduction-band bottom.", "The remaining notes are on the crystal's structure and ground state.", "Its volume ends 5% smaller than in the measured structure from which it began. The calculation leaves out thermal and zero-point expansion."]}, "run_times": {"this_property": ["Our DFT code, r²SCAN single point, 2 runs (58 atoms): 8 s (15 k-points) and 11 s (63 k-points) on 16 vCPUs (AMD EPYC).", "Our DFT code, r²SCAN single point with band energies, 3 runs (58 atoms): from 9 s (30 k-points, bands at 4 k-points) to 18 s (15 k-points, bands at 53 k-points) on 16 vCPUs (AMD EPYC), summing to 41 s.", "Our DFT code, HSE06 single point with band energies (58 atoms, 15 k-points, bands at 2 k-points): 6.5 min on 32 vCPUs (Intel Xeon).", "Our DFT code, r²SCAN DFPT Γ-point phonons, permittivity and Born charges with their ground state (58 atoms, 24 k-points, further k-points of its own for the field's response): 3.2 min on 16 vCPUs (AMD EPYC).", "pydefect, finite-size charge corrections, 13 runs: 2 to 4 s each on 4 vCPUs, summing to 31 s.", "Its runs, timed or not, include those on the perfect crystal, and any on an element, but not those behind its hull of competing phases."]}}